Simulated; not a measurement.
{"formula": "LaGaO3", "space_group": "Pnma", "property": "the elastic constants, and the bulk, shear and Young's moduli, in a hybrid", "method": {"name": "small strains in a hybrid, starting from the crystal as relaxed in PBE0", "program": "dft", "run_in": "PBE0", "as_run": ["The DFT code strained the relaxed crystal in PBE0. Its stresses are corrected for a coarse k-mesh by runs of r²SCAN."], "in_general": "The crystal is strained slightly along each independent direction, in the hybrid that relaxed it and its own magnetic order. Each cell's atoms are relaxed on a coarse k-mesh, and r²SCAN's change of stress on a fine one corrects for that, except in a magnetic or correlated insulator, or where a strain nearly closes r²SCAN's gap. The moduli are Hill's means at 0 K. The DFT code relaxes the crystal and each strained cell's atoms, and gives the stresses. Our own scripts combine them and fit the constants."}, "notes": ["The DFT code strained the relaxed crystal in PBE0. Its stresses are corrected for a coarse k-mesh by runs of r²SCAN."], "values": {"bulk_modulus_in_GPa": 179, "shear_modulus_in_GPa": 90, "Young's_modulus_in_GPa": 231}, "structure": {"cell": {"a": 5.507, "b": 7.782, "c": 5.505}, "sites": [["La", "4c", 0.0273, 0.25, 0.4934], ["Ga", "4a", 0, 0, 0], ["O", "4c", -0.012, 0.25, 0.9288], ["O", "8d", 0.2212, 0.5383, 0.7218]], "relaxed_in": "PBE0", "starting_structure": "a measured one from the Crystallography Open Database"}, "notes_on_the_results": {"notes": ["Elastic constants in GPa (atoms relaxed under strains of about 1%, x along a and y in the plane of a and b): C₁₁ = 271, C₁₂ = 111, C₁₃ = 115, C₂₂ = 275, C₂₃ = 147, C₃₃ = 332, C₄₄ = 104, C₅₅ = 75.7, C₆₆ = 106.", "A polycrystal, by Hill's mean: bulk modulus 179 GPa, shear modulus 89.8 GPa, Young's modulus 231 GPa, Poisson's ratio 0.29.", "Held at the hybrid's lattice and not its own, and with its atoms relaxed, r²SCAN gives a bulk modulus of 182 GPa and a shear modulus of 89.5 GPa."]}, "run_times": {"this_calculation": ["r²SCAN relaxation in a fixed cell for the elastic constants, 7 runs (20 atoms, 72 k-points): from 22 s (5 steps) to 43 s (7 steps) on 16 vCPUs, summing to 3.6 min.", "PBE0 relaxation in a fixed cell for the elastic constants, 6 runs (20 atoms, 18 k-points): from 91 s (4 steps) to 3.2 min (6 steps) on 16 vCPUs, summing to 15 min.", "r²SCAN single point for the elastic constants, 12 runs (20 atoms): from 6 s (18 k-points) to 16 s (72 k-points) on 4 vCPUs (AMD EPYC), summing to 2.1 min.", "Together these used 5.1 vCPU-hours."]}}